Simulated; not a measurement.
{"formula": "PtS2", "space_group": "P-3m1", "property": "relaxed structure and ground state", "method": {"name": "vdW-DF-cx", "program": "VASP 6.6.1", "in_general": "The crystal is relaxed with density functional theory in VASP, a plane-wave PAW code, using vdW-DF-cx, a nonlocal van der Waals functional, with spin. DFT starts from a learned potential's guess (PET-MAD or PET-OMat) where that lies near the starting structure, and from the starting structure too where the guess goes far. A few collinear magnetic orders are tried wherever a moment survives, and the relaxation keeps the starting symmetry unless such an order lowers it. All this is at 0 K, for perfectly ordered crystals, without zero-point energy, spin–orbit coupling or a Hubbard U. VASP gives the energies, forces and stresses, and our own optimiser moves the atoms and the cell, with the stress corrected for the finite cutoff."}, "values": {"volume_Å3_per_atom": 17.56, "density_g_per_cm3": 8.17, "formation_energy_eV_per_atom": -0.415, "band_gap_eV": 0.07, "least_direct_gap_eV": 0.64, "magnetic_order": "none"}, "structure": {"cell": {"a": 3.578, "c": 4.751}, "sites": [["Pt", "1a", 0, 0, 0], ["S", "2d", "1/3", "2/3", 0.2551]], "relaxed_in": "vdW-DF-cx", "starting_structure": "a measured one from the Crystallography Open Database", "before_relaxation": {"space_group": "P-3m1", "cell": {"a": 3.537, "c": 5.019}, "sites": [["Pt", "1a", 0, 0, 0], ["S", "2d", "1/3", "2/3", 0.25]]}}, "measured": ["Measured at an unlisted temperature: a = 3.537 Å and c = 5.019 Å (Zeitschrift für Physikalische Chemie, Abteilung B: Chemie der Elementarprozesse, Aufbau der Materie 2, 349, 1929; COD 1541044). Cells that old were often given in kX units, and so may be 0.2% too short. The relaxed volume is 3.1% smaller. In the measured cell, the relaxed fractional coordinates put every atom within 0.03 Å of its measured place."], "notes_on_the_results": {"notes": ["Relaxed PtS₂: space group P-3m1, 3 atoms in the primitive cell, 17.56 Å³ per atom, 8.17 g/cm³", "Neighbours: Pt has 6 S at 2.39 Å [PtS₆ octahedron, angles 83 to 97°]. S has 3 Pt at 2.39 Å. The shortest Pt–Pt distance is 3.58 Å.", "The strongest bonds, judged by their lengths, form layers, and the shortest contact between those is S–S at 3.11 Å.", "Formation energy: −0.415 eV per atom, from fcc Pt (space group Fm-3m) and orthorhombic S₈ (space group Fddd).", "Magnetism: no moments survive from a start with parallel spins.", "Band gap (vdW-DF-cx): 0.07 eV, indirect, from Γ to a point near k = (0, 0.3, 0.28). The least direct gap is 0.64 eV, at a point near k = (0, 0.27, 0.27). Here k is in the reciprocal axes of the conventional cell."]}, "run_times": {"this_calculation": ["VASP, vdW-DF-cx single point, 2 runs (3 atoms): 17 s (576 k-points) and 18 s (100 k-points, spin-polarised, light settings) on 16 vCPUs (AMD EPYC).", "The learned potential PET-OMat, finite-difference Hessian to precondition DFT's relaxation, 3 runs (3 atoms): 8 to 10 s each on 4 vCPUs (AMD EPYC), summing to 27 s.", "VASP, vdW-DF-cx relaxation, 3 runs (3 atoms): from 42 s (240 k-points, 3 steps) to 64 s (100 k-points, 6 steps) on 16 vCPUs (AMD EPYC), summing to 2.5 min.", "VASP, vdW-DF-cx single point with band energies (3 atoms, 525 k-points, bands at 351 k-points): 37 s on 16 vCPUs (AMD EPYC).", "Together these used 62 vCPU-minutes."]}}